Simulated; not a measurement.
{"formula": "Sr3Ga2Ge2", "space_group": "C2/m", "property": "relaxed structure and formation energy", "method": {"name": "r²SCAN", "program": "dft", "known_error": "On alloys and other crystals with few anions or none in our tests, it missed measured formation enthalpies by 0.05 eV per atom and volumes by 1.5% on average. Its competing phases and elements may have used any of our builds. Put on one zero, their energies agreed within 0.13 meV per atom in nine of ten, but about one magnetic run in fifty ended in another state."}, "notes": ["A learned potential took the relaxation's first steps, and DFT finished it. No distortion of lower symmetry was looked for, except any that an order of spins or orbitals brings, so the crystal may be unstable against one.", "The hull is built from a list of measured and predicted phases of these elements, in the same method. Most of those were relaxed by a learned potential and then loosely by DFT, which in a few left the potential's cell as it was.", "The states at the Fermi level are averaged over about 0.1 eV.", "A label such as Sr1 counts that element's sites, in the structure's order.", "The formation energy is relative to fcc Sr (ferromagnetic in r²SCAN, unlike the real metal; the moments lower that metal by about 8 meV per Sr atom), α-Ga and diamond Ge."], "values": {"formation_energy_eV_per_atom": -0.621, "energy_above_hull_meV_per_atom": 75, "cohesive_energy_eV_per_atom": 3.31, "band_gap_eV": 0.0, "states_at_fermi_level_per_eV_per_atom": 0.37, "unenhanced_sommerfeld_coefficient_mJ_per_K2_per_mol_of_atoms": 0.88, "density_g_per_cm3": 4.68, "volume_Å3_per_atom": 27.76, "magnetic_order": "none", "dimensions_of_bonding": 3, "is_polar": false, "nearest_neighbours_Å": {"Ga–Ge": 2.52, "Sr–Ga": 3.2}, "neighbours": {"Sr1": "6 Ga (2 at 3.38 and 4 at 3.39 Å) and 4 Ge at 3.55 Å", "Sr2": "3 Ga (1 at 3.20 and 2 at 3.32 Å), 5 Ge (2 at 3.20, 2 at 3.32 and 1 at 3.41 Å) and 3 Sr (1 at 3.77 and 2 at 3.93 Å)", "Ga": "1 Ge at 2.52 Å, 2 Ga at 2.62 Å and 6 Sr at 3.20 to 3.39 Å", "Ge": "1 Ga at 2.52 Å, 1 Ge at 2.78 Å (Ga–Ge–Ge 110°) and 7 Sr at 3.20 to 3.55 Å"}, "lowest_mixture_of_other_formulas": [{"formula": "Sr4GaGe3", "space_group": "Pmm2", "share_of_atoms": 0.571, "formation_energy_eV_per_atom": -0.688, "structure_is_by_analogy": true}, {"formula": "Sr2Ga3Ge", "space_group": "Fmmm", "share_of_atoms": 0.429, "formation_energy_eV_per_atom": -0.647, "structure_is_from": "OQMD"}], "energy_above_that_mixture_meV_per_atom": 50}, "structure": {"cell": {"a": 11.64, "b": 4.543, "c": 8.184, "beta": 116.08}, "sites": [["Sr", "2a", 0, 0, 0], ["Sr", "4i", 0.1799, 0, 0.6307], ["Ga", "4i", 0.3079, 0, 0.0661], ["Ge", "4i", 0.4801, 0, 0.6551]], "relaxed_in": "r²SCAN", "before_relaxation": {"source": "a calculated one from the Alexandria database", "space_group": "C2/m", "cell": {"a": 11.702, "b": 4.601, "c": 8.162, "beta": 115.58}, "sites": [["Sr", "2a", 0, 0, 0], ["Sr", "4i", 0.1803, 0, 0.6301], ["Ga", "4i", 0.3071, 0, 0.0678], ["Ge", "4i", 0.4785, 0, 0.6537]]}}, "notes_on_the_results": {"notes": ["The crystal lies 75 meV per atom above another structure of this formula, one built by analogy with a form of Sr₃Al₂Ge₂, in space group Immm. That structure has a formation energy of −0.697 eV per atom and 27.4 Å³ per atom, and is listed with 7 atoms in its primitive cell. On its own mesh of k-points, that structure's gap is zero in r²SCAN.", "No moments survive from a start with parallel spins."]}, "run_times": {"relaxation_and_ground_state": ["The learned potential PET-MAD, first guess at the structure, which DFT may not use (7 atoms): 10 s on 4 vCPUs (AMD EPYC).", "r²SCAN single point, 3 runs (7 atoms): from 11 s (60 k-points, spin-polarised) to 23 s (192 k-points, spin-polarised, light settings) on 4 vCPUs, summing to 49 s.", "r²SCAN single point (7 atoms, 480 k-points): 13 s on 16 vCPUs (Intel Xeon).", "r²SCAN relaxation (7 atoms, 192 k-points, 6 steps): 10 s on 16 vCPUs (AMD EPYC).", "r²SCAN single point with band energies (7 atoms, 240 k-points, bands at 314 k-points): 7 s on 16 vCPUs (AMD EPYC).", "Together these used 12 vCPU-minutes."]}}